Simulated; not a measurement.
{"series": "surface segregation, as the strain changes (dopant: In; its sublattice: cation sites; crystal: GaN; face: (10-10); cover: none)", "what_changes": "the strain", "about": "These values are gathered from the members' own records, and the series may have further members that aren't given here. A pair of members is compared in the methods that have both. The methods disagree on it if two put it in opposite orders, each by more than any stated margin, and it's otherwise too close to tell if one is within that margin. Signs are counted likewise. A percentage is null where the mean size is within the margin. Agreement between methods doesn't show that they're right.", "quantities": [{"quantity": "the segregation energy from a deep layer to the lowest site in the outermost layer of the atoms that it replaces, with any cover left in place, in eV", "methods_and_checks": ["Plane-wave PAW DFT on slabs in the DFT code, with no zero-point terms. The structures were relaxed with r²SCAN+rVV10, and any other method is a single point on those. This sort of step missed our check against measurements. Against 6 measured segregation enthalpies on Si(001) and Ge(001), r²SCAN+rVV10 was off by 0.29 eV on average (53% of their mean size), and too low in 4. On the same structures the error was 0.30 eV (53%) in HSE06-D3(BJ), 0.26 eV (47%) in rev-vdW-DF2, 0.28 eV (51%) in RPBE. Of 9 differences over 0.3 eV between those cases, r²SCAN+rVV10 had the right sign in 8, and was off by 0.39 eV (72%) on average. The references are all one laboratory's, from growth that may not have reached equilibrium, and no compound was checked. RPBE has no dispersion term, so can put a state that dispersion binds, as it does a large adsorbed molecule, far too high. The methods' agreement is therefore also counted without it. "], "members": [{"member": "strained by −3.0% in its plane", "r²SCAN+rVV10": -0.46, "HSE06-D3(BJ)": -0.37, "rev-vdW-DF2": -0.52, "RPBE": -0.52, "ωB97M-V": -0.33}, {"member": "none", "r²SCAN+rVV10": -0.28, "HSE06-D3(BJ)": -0.21, "rev-vdW-DF2": -0.31, "RPBE": -0.33, "ωB97M-V": -0.18}, {"member": "strained by +3.0% in its plane", "r²SCAN+rVV10": -0.16, "HSE06-D3(BJ)": -0.11, "rev-vdW-DF2": -0.19, "RPBE": -0.2, "ωB97M-V": -0.09}], "agreement": {"margin": 0.03, "all methods but RPBE": {"on_each_member's_sign": {"agree": 3, "disagree": 0}, "on_each_pair's_order": {"agree": 3, "disagree": 0}}, "all methods": {"on_each_member's_sign": {"agree": 3, "disagree": 0}, "on_each_pair's_order": {"agree": 3, "disagree": 0}}, "HSE06-D3(BJ) against r²SCAN+rVV10": {"on_each_member's_sign": {"agree": 3, "disagree": 0}, "on_each_pair's_order": {"agree": 3, "disagree": 0}, "mean_difference": 0.07, "mean_absolute_difference_as_percent_of_the_mean_size": 23.3, "mean_absolute_difference_in_changes_between_members_as_percent_of_their_mean_size": 13.3}, "rev-vdW-DF2 against r²SCAN+rVV10": {"on_each_member's_sign": {"agree": 3, "disagree": 0}, "on_each_pair's_order": {"agree": 3, "disagree": 0}, "mean_difference": -0.04, "mean_absolute_difference_as_percent_of_the_mean_size": 13.3, "mean_absolute_difference_in_changes_between_members_as_percent_of_their_mean_size": 10.0}, "ωB97M-V against r²SCAN+rVV10": {"on_each_member's_sign": {"agree": 3, "disagree": 0}, "on_each_pair's_order": {"agree": 3, "disagree": 0}, "mean_difference": 0.1, "mean_absolute_difference_as_percent_of_the_mean_size": 33.3, "mean_absolute_difference_in_changes_between_members_as_percent_of_their_mean_size": 20.0}, "RPBE against r²SCAN+rVV10": {"on_each_member's_sign": {"agree": 3, "disagree": 0}, "on_each_pair's_order": {"agree": 3, "disagree": 0}, "mean_difference": -0.05, "mean_absolute_difference_as_percent_of_the_mean_size": 16.7, "mean_absolute_difference_in_changes_between_members_as_percent_of_their_mean_size": 6.7}}}, {"quantity": "the segregation energy from a deep layer to the lowest site in the second outermost layer of the atoms that it replaces, with any cover left in place, in eV", "methods_and_checks": ["Plane-wave PAW DFT on slabs in the DFT code, with no zero-point terms. The structures were relaxed with r²SCAN+rVV10, and any other method is a single point on those. This sort of step missed our check against measurements. Against 6 measured segregation enthalpies on Si(001) and Ge(001), r²SCAN+rVV10 was off by 0.29 eV on average (53% of their mean size), and too low in 4. On the same structures the error was 0.30 eV (53%) in HSE06-D3(BJ), 0.26 eV (47%) in rev-vdW-DF2, 0.28 eV (51%) in RPBE. Of 9 differences over 0.3 eV between those cases, r²SCAN+rVV10 had the right sign in 8, and was off by 0.39 eV (72%) on average. The references are all one laboratory's, from growth that may not have reached equilibrium, and no compound was checked. RPBE has no dispersion term, so can put a state that dispersion binds, as it does a large adsorbed molecule, far too high. The methods' agreement is therefore also counted without it. "], "members": [{"member": "strained by −3.0% in its plane", "r²SCAN+rVV10": 0.03, "HSE06-D3(BJ)": 0.05, "rev-vdW-DF2": 0.0, "RPBE": -0.03, "ωB97M-V": 0.06}, {"member": "none", "r²SCAN+rVV10": 0.03, "HSE06-D3(BJ)": 0.05, "rev-vdW-DF2": 0.02, "RPBE": -0.01, "ωB97M-V": 0.06}, {"member": "strained by +3.0% in its plane", "r²SCAN+rVV10": 0.0, "HSE06-D3(BJ)": 0.02, "rev-vdW-DF2": 0.01, "RPBE": -0.02, "ωB97M-V": 0.02}], "agreement": {"margin": 0.03, "all methods but RPBE": {"on_each_member's_sign": {"agree": 0, "disagree": 0, "too_close_to_tell": 3}, "on_each_pair's_order": {"agree": 0, "disagree": 0, "too_close_to_tell": 3}}, "all methods": {"on_each_member's_sign": {"agree": 0, "disagree": 0, "too_close_to_tell": 3}, "on_each_pair's_order": {"agree": 0, "disagree": 0, "too_close_to_tell": 3}}, "HSE06-D3(BJ) against r²SCAN+rVV10": {"on_each_member's_sign": {"agree": 0, "disagree": 0, "too_close_to_tell": 3}, "on_each_pair's_order": {"agree": 0, "disagree": 0, "too_close_to_tell": 3}, "mean_difference": 0.02, "mean_absolute_difference_as_percent_of_the_mean_size": null, "mean_absolute_difference_in_changes_between_members_as_percent_of_their_mean_size": null}, "rev-vdW-DF2 against r²SCAN+rVV10": {"on_each_member's_sign": {"agree": 0, "disagree": 0, "too_close_to_tell": 3}, "on_each_pair's_order": {"agree": 0, "disagree": 0, "too_close_to_tell": 3}, "mean_difference": -0.01, "mean_absolute_difference_as_percent_of_the_mean_size": null, "mean_absolute_difference_in_changes_between_members_as_percent_of_their_mean_size": null}, "ωB97M-V against r²SCAN+rVV10": {"on_each_member's_sign": {"agree": 0, "disagree": 0, "too_close_to_tell": 3}, "on_each_pair's_order": {"agree": 0, "disagree": 0, "too_close_to_tell": 3}, "mean_difference": 0.0267, "mean_absolute_difference_as_percent_of_the_mean_size": null, "mean_absolute_difference_in_changes_between_members_as_percent_of_their_mean_size": null}, "RPBE against r²SCAN+rVV10": {"on_each_member's_sign": {"agree": 0, "disagree": 0, "too_close_to_tell": 3}, "on_each_pair's_order": {"agree": 0, "disagree": 0, "too_close_to_tell": 3}, "mean_difference": -0.04, "mean_absolute_difference_as_percent_of_the_mean_size": null, "mean_absolute_difference_in_changes_between_members_as_percent_of_their_mean_size": null}}}]}